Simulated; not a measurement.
{"formula": "YMg4Ag", "space_group": "P-62m", "property": "relaxed structure and formation energy", "method": {"name": "r²SCAN", "program": "dft", "known_error": "On alloys and other crystals with few anions or none in our tests, it missed measured formation enthalpies by 0.05 eV per atom and volumes by 1.5% on average. Its competing phases and elements may have used any of our builds. Put on one zero, their energies agreed within 0.13 meV per atom in nine of ten, but about one magnetic run in fifty ended in another state."}, "notes": ["A learned potential took the relaxation's first steps, and DFT finished it. No distortion of lower symmetry was looked for, except any that an order of spins or orbitals brings, so the crystal may be unstable against one.", "The hull is built from a list of measured and predicted phases of these elements, in the same method. Most of those were relaxed by a learned potential and then loosely by DFT, which in a few left the potential's cell as it was.", "In our tests the cohesive energies of 22 transition metals missed by 0.4 eV per atom on average, and a compound carries its elements' errors in proportion.", "The states at the Fermi level are averaged over about 0.1 eV.", "A label such as Mg1 counts that element's sites, in the structure's order.", "The formation energy is relative to hcp Y (ferromagnetic in r²SCAN, unlike the real metal; the moments lower that metal by about 40 meV per Y atom), hcp Mg and fcc Ag."], "values": {"formation_energy_eV_per_atom": -0.163, "energy_above_hull_meV_per_atom": 0, "cohesive_energy_eV_per_atom": 2.47, "band_gap_eV": 0.0, "states_at_fermi_level_per_eV_per_atom": 0.63, "unenhanced_sommerfeld_coefficient_mJ_per_K2_per_mol_of_atoms": 1.48, "density_g_per_cm3": 3.57, "volume_Å3_per_atom": 22.8, "magnetic_order": "none", "dimensions_of_bonding": 3, "is_polar": false, "nearest_neighbours_Å": {"Mg–Ag": 2.68, "Y–Ag": 3.09}, "neighbours": {"Y": "2 Ag at 3.09 Å and 13 Mg at 3.29 to 3.59 Å", "Mg1": "1 Ag at 2.68 Å, 8 Mg (4 at 3.06 and 4 at 3.29 Å) and 3 Y (1 at 3.39 and 2 at 3.59 Å)", "Mg2": "2 Ag at 2.88 Å, 8 Mg (2 at 3.00, 2 at 3.10 and 4 at 3.29 Å) and 2 Y at 3.29 Å [distorted cuboctahedron]", "Mg3": "2 Ag at 2.89 Å, 6 Mg at 3.05 to 3.14 Å and 4 Y (2 at 3.49 and 2 at 3.58 Å)", "Ag1": "9 Mg (3 at 2.68 and 6 at 2.88 Å)", "Ag2": "6 Mg at 2.89 Å and 3 Y at 3.09 Å"}, "lowest_mixture_of_other_formulas": [{"formula": "YMg5Ag", "space_group": "Cmcm", "share_of_atoms": 0.518, "formation_energy_eV_per_atom": -0.136, "structure_is_by_analogy": true}, {"formula": "Y5Mg16Ag5", "space_group": "Cmcm", "share_of_atoms": 0.481, "formation_energy_eV_per_atom": -0.183, "structure_is_by_analogy": true}], "energy_above_that_mixture_meV_per_atom": -5}, "structure": {"cell": {"a": 10.151, "c": 4.598}, "sites": [["Y", "3f", 0.4021, 0, 0], ["Mg", "3f", 0.7359, 0, 0], ["Mg", "3g", 0.1708, 0, 0.5], ["Mg", "6k", 0.1786, 0.6991, 0.5], ["Ag", "1a", 0, 0, 0], ["Ag", "2c", "1/3", "2/3", 0]], "relaxed_in": "r²SCAN", "before_relaxation": {"source": "a guess, made by putting other elements into another crystal's structure, and relaxing or resizing it with learned potentials", "space_group": "P-62m", "cell": {"a": 10.187, "c": 4.568}, "sites": [["Y", "3f", 0.4029, 0, 0], ["Mg", "3f", 0.7365, 0, 0], ["Mg", "3g", 0.1712, 0, 0.5], ["Mg", "6k", 0.1801, 0.7009, 0.5], ["Ag", "1a", 0, 0, 0], ["Ag", "2c", "1/3", "2/3", 0]]}}, "notes_on_the_results": {"notes": ["Another structure of this formula, one built by analogy in space group Cmmm, lies 13 meV per atom above the crystal.", "The relaxed crystal is itself among the listed phases, one built by analogy with a form of LaMg₄Cu.", "No lower state came from starting with parallel or opposed spins."]}, "run_times": {"relaxation_and_ground_state": ["The learned potential PET-MAD, first guess at the structure, which DFT may not use (18 atoms): 13 s on 4 vCPUs (AMD EPYC).", "r²SCAN single point, 2 runs (18 atoms): 24 s (128 k-points, light settings) and 39 s (45 k-points, spin-polarised) on 4 vCPUs (AMD EPYC).", "r²SCAN single point, 9 runs: from 12 s (18 atoms, 275 k-points) to 57 s (36 atoms, 64 k-points, spin-polarised, light settings) on 16 vCPUs (AMD EPYC), summing to 4.7 min.", "r²SCAN relaxation, 2 runs (18 atoms): 20 s (128 k-points, 6 steps) and 31 s (275 k-points, 5 steps) on 16 vCPUs (AMD EPYC).", "r²SCAN single point with band energies (18 atoms, 144 k-points, bands at 84 k-points): 28 s on 16 vCPUs (AMD EPYC).", "Together these used 1.7 vCPU-hours."]}}